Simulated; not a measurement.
{"molecule": "[CuF]2", "what": "The cross section and rate for the ionisation of copper monofluoride dimer by electrons, with its polarisability, in the gas", "formula": "Cu2F2", "about": "Each species is calculated as one molecule in vacuum, in its lowest form found. Molecules are chosen to fill series, and some have never been made.", "series": ["The ions of the dimer of CuX, in the gas"], "method": {"structure": "The lowest form found of the neutral, a singlet, from starts that the learned potential OrbMol-v2 proposed. It was relaxed in ωB97X-D3(BJ), in PySCF.", "cross_section": "The binary-encounter-Bethe (BEB) model of Kim and Rudd (Phys. Rev. A 50, 3954), a formula with no fitted constant, on the binding and kinetic energies of Hartree–Fock orbitals from PySCF 2.15.1. Those are in def2-TZVP. The level with the largest share (95%) of the orbital that ωB97X-D3(BJ)'s ion lacks is moved to ωB97M-V's vertical ionisation energy, as is any that lies above that, and the others keep Hartree–Fock's energies, which are often too deep. The rates depend strongly on those levels, so they're rougher than the peak. It's the total over all the ions that a collision gives, but leaves out excitation followed by autoionisation. Orbitals of like energies are listed together. Atoms beyond Ne have that basis uncontracted, and SBKJC core potentials, after Huo and Kim (Chem. Phys. Lett. 319, 576). Ionisation from those cores is left out.", "on_G₀W₀'s_levels": "The same sum, on ωB97X-D3(BJ)'s orbitals in that basis, with their binding energies from PySCF's G₀W₀ (density-fitted, by analytic continuation), and with no level moved. Each estimates a band of the photoelectron spectrum, without spin–orbit coupling, though beyond about 20 eV a real band often breaks up into satellites. Levels that DFT puts deeper than 40 eV only keep DFT's energies, and are marked so. A level's make-up is Löwdin's, in the free atoms' orbitals.", "dipole_and_polarisability": "ωB97M-V without its VV10 term, in PySCF, with all electrons in x2c-TZVPPall and diffuse functions. The polarisability is the electronic part alone, from the dipole in small static fields."}, "checks_against_measurements": ["On 1 measured peak cross section of a transition metal's compound, BEB on Hartree–Fock's levels is off by 0.30 Å² (2.0%), but that is too few to judge. BEB on G₀W₀'s levels is off by 9.7%.", "The rates, and the cross sections away from the peak, aren't checked.", "On 23 measured first photoelectron bands of transition metals' compounds (mostly closed shells), G₀W₀ is off by a mean of 0.25 eV (2.6%) and at most 0.7 eV, which passes the limit of 5% that was set beforehand. Their deeper levels aren't checked.", "On 16 measured polarisabilities (of hydrides, halides, three metallocenes and OsO4), ωB97M-V is off by a mean of 0.31 Å³ (3.6%), which passes the limit of 6% that was set beforehand, as do its trends. It had no case like this one, so this counts as unchecked."], "doubts": ["Some of these results are doubtful; see the notes after them."], "vertical_ionisation_energy_eV": {"ωB97M-V": 9.28, "PBE0-D3(BJ)": 9.21, "r²SCAN-D4": 9.22, "B2GP-PLYP-D3(BJ)": 9.97, "CCSD(T)": 9.5}, "Hartree–Fock_orbitals_[binding_eV,kinetic_eV,electrons]": [[10.5, 181.4, 2, "moved to the ionisation energy"], [12.4, 162.5, 4], [13.8, 251.6, 4], [14.2, 139.9, 2], [14.5, 159.6, 4], [15.1, 224.3, 4], [15.6, 235.1, 4], [15.6, 252.5, 2], [17.0, 129.8, 2], [17.3, 112.3, 2], [17.7, 127.2, 2], [38.0, 105.6, 2], [40.8, 105.1, 2], [93.2, 137.2, 12], [141.8, 72.0, 4], [712.4, 1013.4, 4]], "BEB_cross_section_Å²": {"10 eV": 0.029, "12 eV": 0.115, "15 eV": 0.431, "20 eV": 1.65, "30 eV": 3.79, "50 eV": 6.14, "70 eV": 7.27, "100 eV": 7.98, "200 eV": 7.99, "500 eV": 5.93, "1000 eV": 4.01}, "its_peak": {"eV": 140, "Å²": 8.21}, "BEB_rate_coefficient_for_Maxwellian_electrons_m³_per_s": {"kT = 2 eV": {"value": 8.4e-17, "with_the_methods'_highest_and_lowest_ionisation_energies": [6.6e-17, 8.6e-17]}, "kT = 3 eV": {"value": 7.7e-16, "with_the_methods'_highest_and_lowest_ionisation_energies": [6.8e-16, 7.8e-16]}, "kT = 5 eV": {"value": 6e-15, "with_the_methods'_highest_and_lowest_ionisation_energies": [5.6e-15, 6e-15]}, "kT = 10 eV": {"value": 3.8e-14, "with_the_methods'_highest_and_lowest_ionisation_energies": [3.7e-14, 3.8e-14]}}, "on_G₀W₀'s_levels": {"G₀W₀_levels_[binding_eV,kinetic_eV,electrons,make-up]": [[9.1, 184.6, 2, "61% Cu 3d"], [9.8, 205.5, 4, "56% Cu 3d, 42% F 2p"], [10.5, 261.2, 4, "98% Cu 3d"], [11.5, 227.4, 2, "83% Cu 3d"], [11.9, 229.9, 4, "81% Cu 3d"], [12.2, 252.2, 2, "99% Cu 3d"], [12.3, 151.6, 2, "55% F 2p, 45% Cu 3d"], [12.3, 188.3, 4, "64% Cu 3d, 34% F 2p"], [12.8, 139.3, 2, "63% F 2p, 36% Cu 3d"], [14.8, 101.7, 2, "81% F 2p"], [15.5, 98.7, 4, "80% F 2p"], [33.0, 107.0, 2, "95% F 2s"], [35.5, 106.3, 2, "94% F 2s"], [79.7, 137.0, 12, "100% Cu 3p", "DFT's"], [123.5, 71.9, 4, "100% Cu 3s", "DFT's"], [671.7, 1012.9, 4, "100% F 1s", "DFT's"]], "BEB_cross_section_Å²": {"10 eV": 0.0489, "12 eV": 0.355, "15 eV": 1.32, "20 eV": 3.14, "30 eV": 5.76, "50 eV": 8.51, "70 eV": 9.75, "100 eV": 10.5, "200 eV": 10.2, "500 eV": 7.46, "1000 eV": 5.01}, "its_peak": {"eV": 130, "Å²": 10.7}, "BEB_rate_coefficient_for_Maxwellian_electrons_m³_per_s": {"kT = 2 eV": 2.2e-16, "kT = 3 eV": 1.8e-15, "kT = 5 eV": 1.1e-14, "kT = 10 eV": 6e-14}, "agreement": "Its first level, at 9.09 eV, is 2% below ωB97M-V's vertical ionisation energy without its spin–orbit shift. Its peak is 30% above that on Hartree–Fock's levels, and its rate at kT = 3 eV is 129% above theirs."}, "in_ωB97M-V": {"dipole_moment_D": 6.79, "mean_polarisability_Å³": 6.5}, "atoms_in_ωB97X-D3(BJ)_Å": "Cu 0.000 0.000 0.000; F -1.056 1.327 -0.899; Cu -1.270 -0.120 -2.066; F -1.324 -1.605 -3.003", "notes_on_the_results": {"doubts": ["The double hybrid lies 0.70 eV outside the other functionals' range for the vertical ionisation energy. Either side may be wrong, as where one determinant describes a species badly."]}, "run_times": ["ωB97X-D3(BJ) relaxations of a neutral species, with its vibrations, and its single points in four functionals and with spin–orbit coupling, and its ions at that structure, its Hartree–Fock orbitals and its dipole in small fields, in PySCF (4 atoms): 359 s on 4 vCPUs (AMD EPYC).", "ωB97X-D3(BJ) single points of a neutral and its cation, with the neutral's Hartree–Fock orbitals and G0W0 levels, in PySCF (4 atoms): 76 s on 4 vCPUs (Intel Xeon)."]}